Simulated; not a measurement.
{"formula": "LaS", "space_group": "Fm-3m", "property": "the optical frequencies, with the atoms that move in each", "method": {"name": "lattice dynamics at Γ, starting from the crystal as relaxed in B3LYP", "program": "our DFT code", "run_in": "B3LYP", "as_run": ["Our DFT code calculated the vibrations at Γ from displacements in B3LYP, for the relaxed crystal. No second code here has checked a metal's vibrations in a hybrid."], "in_general": "The harmonic frequencies at the zone centre of the primitive cell are calculated in the ground state's own method and magnetic order, for a metal or an insulator. They leave out the longitudinal shift, anharmonicity and the rest of the zone, so they can't show that a crystal is stable. Against 15 or more crystals' measurements, r²SCAN's and HSE06's highest frequency was typically 2 or 3% off, more if soft. Our DFT code gives the force constants, or VASP the forces on displaced atoms, from which our own scripts take them. The scripts impose the crystal's symmetry and the acoustic sum rule, and find the modes."}, "notes": ["Our DFT code calculated the vibrations at Γ from displacements in B3LYP, for the relaxed crystal. No second code here has checked a metal's vibrations in a hybrid."], "values": {"lowest_optical_vibration_at_Γ_in_cm⁻¹": 246, "highest_vibration_at_Γ_without_the_longitudinal_shift_in_cm⁻¹": 246}, "structure": {"cell": {"a": 5.949}, "sites": [["La", "4a", 0, 0, 0], ["S", "4b", 0.5, 0.5, 0.5]], "relaxed_in": "B3LYP", "starting_structure": "a measured one from the Crystallography Open Database"}, "notes_on_the_results": {"notes": ["Optical vibrations at Γ in cm⁻¹: 246 (×3). Its kinetic energy is 81% S and 19% La.", "Each element's frequency in cm⁻¹, if one of its atoms moved in every primitive cell, all in step, with the other atoms held, as a root mean square over sites and directions: La 107 and S 222. The root mean square of all the frequencies at Γ, with the three acoustic ones as zero, is 174 cm⁻¹."]}, "run_times": {"this_calculation": ["Our DFT code, B3LYP finite-difference Γ-point phonons with their ground state (2 atoms, 16×16×16 k-mesh): 2.0 min on 32 vCPUs (Intel Xeon).", "Our DFT code, r²SCAN single point with band energies (2 atoms, 1,024 k-points, bands at 145 k-points): 5 s on 4 vCPUs (AMD EPYC).", "Together these used 64 vCPU-minutes."]}}